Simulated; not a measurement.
{"formula": "SmPO4", "space_group": "P2_1/c", "property": "the electronic and static permittivities, Born charges and optical vibrations at Γ", "method": {"name": "the dielectric response, starting from the crystal as relaxed in r²SCAN0", "program": "our DFT code", "run_in": "r²SCAN0", "as_run": ["Our DFT code calculated the response to a field and the vibrations at Γ by perturbation theory in r²SCAN0, for the relaxed crystal. The force constants come from a coarser k-mesh than usual, and are corrected by the change that r²SCAN shows between the two."], "by_quantity": ["birefringence: r²SCAN0, of the electrons alone, at long wavelengths; in size", "refractive index: r²SCAN0, of the electrons alone, at long wavelengths"], "in_general": "Perturbation theory gives the electronic permittivity and, except in most magnets, the Born charges. Where it can't take the ground state's functional, another stands in. Harmonic vibrations give the ions' part. Against measurements, r²SCAN's electronic permittivity was typically 5% off (HSE06's 2%), at worst 31% high or 66% low, and the top frequency 3%. Across 120 crystals, r²SCAN's static permittivity was typically 4% off below 20, and 21% above. Our DFT code gives the electrons' response and force constants. A repeat uses VASP. Our own scripts take slopes where runs give only forces or Berry phases, impose symmetry and sum rules, find the modes, and apply Gonze and Lee's formulas.", "caveats": ["Our PAW files hold the 4f electrons of Sm in the core, as those of a trivalent ion, so its 4f moments and levels are left out unless a method treats that shell by name."]}, "notes": ["Our DFT code calculated the response to a field and the vibrations at Γ by perturbation theory in r²SCAN0, for the relaxed crystal. The force constants come from a coarser k-mesh than usual, and are corrected by the change that r²SCAN shows between the two."], "values": {"electronic_permittivity": 3.07, "static_permittivity": 10.3, "refractive_index": 1.753, "birefringence": 0.057, "lowest_optical_vibration_at_Γ_in_cm⁻¹": 90, "highest_vibration_at_Γ_without_the_longitudinal_shift_in_cm⁻¹": 1147, "highest_vibration_at_Γ_with_the_longitudinal_shift_in_cm⁻¹": 1228}, "structure": {"cell": {"a": 6.326, "b": 6.868, "c": 8.013, "beta": 126.13}, "sites": [["Sm", "4e", 0.1844, 0.1558, 0.2822], ["P", "4e", 0.3101, 0.6615, 0.1973], ["O", "4e", 0.1187, 0.666, 0.6174], ["O", "4e", 0.1882, 0.5037, 0.2497], ["O", "4e", 0.3387, 0.6025, 0.0277], ["O", "4e", 0.4111, 0.2112, 0.1228]], "relaxed_in": "r²SCAN0", "starting_structure": "a measured one from the Crystallography Open Database"}, "notes_on_the_results": {"notes": ["Electronic permittivity ε∞, with the ions held: 3.01 along b, and from 3.01 to 3.21 in the plane of a and c, with a mean of 3.07. Well below the gap and above the vibrations, the mean gives a refractive index of 1.753, and the birefringence is 0.057.", "Born charges in e, as means over directions: Sm +4.01, P +3.61 (principal values +3.32, +3.44 and +4.09), O1 −1.93 (principal values −2.53, −1.75 and −1.50), O2 −1.91 (principal values −2.76, −1.88 and −1.11), O3 −1.91 (principal values −2.66, −1.82 and −1.26), O4 −1.88 (principal values −2.63, −1.92 and −1.08).", "Static permittivity, with the ions free and the cell held: 9.21 along b, and from 9.69 to 12.1 in the plane of a and c, with a mean of 10.3. Of the 7.27 that the ions add to the mean, 1.18 comes from the vibration at 212 cm⁻¹ (kinetic energy 60% O and 33% Sm), 1.13 from that at 191 cm⁻¹ (62% O and 28% Sm) and 1.06 from that at 171 cm⁻¹ (65% O, 25% Sm and 10% P). The lowest vibration that adds 0.1 or more is at 96 cm⁻¹ (85% Sm and 12% O), and adds 0.12. The polar vibrations' mean frequency, weighted by what each adds and taken over inverse squares, is 185 cm⁻¹.", "Optical vibrations at Γ, without the longitudinal shift, run from 90 to 1147 cm⁻¹, and number 69. The lowest one's kinetic energy is 75% Sm and 21% O, and the highest one's 59% O and 41% P. With the field that a long polar wave brings, the highest frequency in any direction is 1228 cm⁻¹."]}, "run_times": {"this_calculation": ["Our DFT code, r²SCAN0 DFPT Γ-point phonons with their ground state (24 atoms, 18 k-points): 74 min on 16 vCPUs (Intel Xeon).", "Our DFT code, r²SCAN DFPT Γ-point phonons with their ground state, 2 runs (24 atoms): 5.5 min (18 k-points) and 6.8 min (36 k-points) on 16 vCPUs (Intel Xeon).", "Our DFT code, r²SCAN0 single point (24 atoms, 12 k-points): 46 s on 16 vCPUs (AMD EPYC).", "Our DFT code, r²SCAN0 DFPT permittivity and Born charges with their ground state (24 atoms, 12 k-points): 4.9 min on 16 vCPUs (AMD EPYC).", "Together these used 24 vCPU-hours."]}}